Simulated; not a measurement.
{"material": "amorphous Si₈₈B₁₂ oxynitride with 85% N", "family": "silicate glasses and oxynitrides", "design": {"base": "Si", "second": "B", "second_percent": 12, "third": null, "third_percent": 0, "fourth": null, "fourth_percent": 0, "nitrogen": 85}, "nominal_atomic_percent": {"B": 5.08, "N": 49.0, "O": 8.65, "Si": 37.27}, "method": "One cell of this glass, which learned potentials quenched from the melt and DFT then relaxed. One cell's values scatter about the glass's. Springs kept the hot anions from pairing. So fast a quench leaves more disorder than a real glass has, and the composition may really crystallise or unmix. VASP then calculated the cells in r²SCAN+rVV10 at one k-point, without spin. A cell counts as relaxed if no force is over 0.15 eV/Å. A learned potential proposes how the ions follow a strain or a field, and directions in which it slides are pinned. That can leave one cell's modulus a fifth too high. The moduli are Voigt's averages, an upper bound. Neighbours are counted within 1.32 times the cation's usual distance to its three nearest anions, and their means are over the cations. The mean bond length averages each kind of bond's median. The formation energy is from the elements' crystals and molecules, whose runs had their own cutoff and k-meshes, with no correction. The electrons' responses are plain r²SCAN's. The spectrum is of independent electrons on a finer mesh, with the empty bands raised by HSE06's shift. Tauc's line is fitted where α is 30,000 to 200,000 per cm, and no gap is given where it ends well below the cells' lowest transitions. The index is at 633 nm, from ε∞ in a finite field, with that spectrum's dispersion.", "check_against_measurements": {"summary": "Against measurements on dense films and bulk glasses of oxides and oxynitrides, this method's mean error, and its root-mean-square error in a change, were: density 1% low and 5% (45 cases); Young's modulus 18% low and 21% (29 cases); index 1% high and 3% (34 cases); dielectric constant κ 3% low and 37% (76 cases); Tauc gap 13% low and 23% (31 cases, and 1 with no value). Over amorphous materials of all sorts, they were 1% high and 2% for 50 bond lengths, and 1% high and 13% for 53 coordination numbers. No formation energy or thermal conductivity was compared.", "properties": {"density": {"bar": "met", "least_change_taken_as_resolved": "12%"}, "Young's modulus": {"bar": "missed, with an error in a change of 21% (23% among films), against a bar of 11% and 64% for predicting no change", "least_change_taken_as_resolved": "26%"}, "refractive index": {"bar": "missed, with an error in a change of 4.1% among films, against a bar of 3.5% and 19% for predicting no change", "least_change_taken_as_resolved": "7%"}, "dielectric constant κ": {"bar": "missed, with an error in a change of 37% (45% among films), against a bar of 15% and 90% for predicting no change", "least_change_taken_as_resolved": "45%"}, "Tauc gap": {"bar": "missed, with an error in a change of 23%, against a bar of 9% and 39% for predicting no change", "least_change_taken_as_resolved": "26%"}, "mean bond length": {"bar": "missed, with an error in a change of 2.7% among films, against a bar of 2% and 22% for predicting no change", "least_change_taken_as_resolved": "4%"}, "mean coordination number": {"bar": "missed, with an error in a change of 13% (15% among films), against a bar of 10% and 69% for predicting no change", "least_change_taken_as_resolved": "17%"}}}, "atoms_in_the_cell": {"B": 5, "N": 47, "O": 9, "Si": 36}, "density_g_per_cm3": 2.819, "youngs_modulus_gpa": 205.113, "mean_coordination": 3.829, "mean_bond_length_angstrom": 1.695, "formation_energy_ev_per_atom": -1.262, "bulk_modulus_gpa": 137.783, "shear_modulus_gpa": 81.921, "failures": [], "structure_from_the_learned_potential": {"cubic_cell_side_angstrom": 10.329, "positions_angstrom": {"B": [[0.131, 8.189, 6.32], [5.938, 6.166, 4.635], [4.14, 9.828, 8.188], [8.745, 1.117, 5.02], [9.422, 9.715, 3.408]], "N": [[5.126, 8.981, 7.535], [1.626, 2.262, 3.392], [3.876, 8.909, 0.934], [9.116, 7.672, 6.238], [3.282, 1.276, 1.296], [1.102, 8.533, 5.309], [0.332, 2.425, 0.965], [8.107, 3.094, 1.746], [6.328, 4.816, 1.344], [8.006, 9.103, 8.316], [3.638, 6.246, 1.225], [2.721, 9.824, 7.891], [6.248, 7.506, 1.685], [2.966, 7.255, 6.957], [9.942, 4.045, 3.901], [7.184, 6.723, 4.21], [3.725, 3.214, 4.869], [5.617, 6.2, 6.14], [7.37, 4.235, 7.822], [3.751, 3.778, 2.069], [1.015, 7.554, 1.164], [6.027, 3.22, 6.159], [9.138, 6.506, 9.06], [1.972, 0.98, 5.818], [8.746, 6.227, 1.593], [8.742, 2.21, 6.079], [1.439, 10.151, 0.169], [8.897, 4.101, 9.95], [4.325, 0.445, 9.286], [2.988, 3.75, 10.109], [6.928, 9.241, 5.663], [5.735, 9.898, 2.919], [6.607, 10.01, 0.217], [2.18, 9.9, 3.409], [9.794, 4.811, 6.907], [5.637, 2.346, 0.428], [9.809, 0.23, 4.593], [5.012, 5.652, 3.617], [8.609, 8.539, 3.479], [9.271, 8.691, 0.287], [5.767, 2.91, 3.409], [0.451, 8.304, 7.732], [1.137, 3.403, 5.887], [1.582, 5.934, 5.022], [6.702, 1.131, 8.028], [9.083, 1.008, 9.986], [1.283, 4.805, 2.15]], "O": [[5.169, 0.8, 5.254], [7.576, 1.019, 4.32], [2.074, 4.91, 7.889], [3.198, 2.413, 7.693], [0.994, 1.571, 8.542], [4.648, 4.601, 8.106], [3.959, 7.944, 4.905], [10.084, 10.084, 2.278], [2.535, 7.538, 9.427]], "Si": [[7.715, 7.283, 2.618], [2.11, 8.233, 8.049], [6.292, 10.282, 4.366], [7.295, 2.577, 7.108], [2.189, 1.106, 7.505], [9.769, 3.512, 5.677], [2.43, 7.476, 5.339], [6.724, 9.73, 7.335], [1.214, 10.15, 4.78], [9.678, 7.035, 0.356], [5.247, 2.372, 4.966], [2.777, 7.601, 0.695], [0.76, 5.281, 3.692], [7.979, 8.036, 5.038], [2.755, 4.797, 1.185], [9.129, 7.868, 7.982], [6.41, 3.101, 1.852], [0.39, 9.156, 1.101], [2.432, 0.963, 2.68], [3.232, 3.89, 8.423], [3.988, 2.719, 0.769], [9.012, 2.566, 0.42], [8.019, 4.758, 1.018], [5.872, 4.701, 7.033], [5.284, 6.094, 1.896], [1.177, 4.94, 6.565], [5.905, 1.003, 9.669], [8.846, 4.903, 8.402], [2.203, 2.483, 5.015], [5.609, 9.125, 1.501], [0.548, 3.202, 2.481], [4.452, 4.042, 3.545], [4.589, 7.624, 6.466], [3.215, 10.293, 0.218], [0.505, 1.185, 10.04], [8.189, 9.809, 9.909]]}}, "structure_relaxed_by_dft": {"cubic_cell_side_angstrom": 10.323, "positions_angstrom": {"B": [[0.13, 8.179, 6.307], [5.929, 6.152, 4.619], [4.143, 9.826, 8.189], [8.739, 1.112, 5.03], [9.416, 9.705, 3.417]], "N": [[5.123, 8.968, 7.542], [1.622, 2.259, 3.392], [3.878, 8.907, 0.919], [9.108, 7.658, 6.236], [3.27, 1.273, 1.287], [1.095, 8.514, 5.29], [0.339, 2.433, 0.959], [8.101, 3.091, 1.739], [6.326, 4.814, 1.354], [8.007, 9.099, 8.316], [3.635, 6.244, 1.223], [2.723, 9.824, 7.908], [6.241, 7.5, 1.678], [2.97, 7.262, 6.947], [9.937, 4.052, 3.884], [7.183, 6.698, 4.2], [3.715, 3.207, 4.87], [5.619, 6.191, 6.128], [7.374, 4.234, 7.814], [3.735, 3.772, 2.069], [1.014, 7.555, 1.15], [6.022, 3.209, 6.163], [9.148, 6.504, 9.058], [1.968, 0.974, 5.827], [8.737, 6.22, 1.581], [8.739, 2.214, 6.08], [1.433, 10.149, 0.167], [8.894, 4.103, 9.941], [4.327, 0.458, 9.278], [2.985, 3.758, 10.096], [6.912, 9.218, 5.661], [5.735, 9.899, 2.912], [6.598, 10.002, 0.219], [2.2, 9.892, 3.416], [9.79, 4.821, 6.907], [5.63, 2.345, 0.439], [9.797, 0.22, 4.606], [4.994, 5.649, 3.61], [8.607, 8.522, 3.481], [9.257, 8.691, 0.301], [5.752, 2.91, 3.411], [0.457, 8.299, 7.72], [1.125, 3.397, 5.884], [1.593, 5.925, 5.019], [6.705, 1.125, 8.024], [9.075, 1.007, 9.989], [1.265, 4.822, 2.122]], "O": [[5.151, 0.796, 5.256], [7.56, 1.011, 4.34], [2.078, 4.918, 7.87], [3.197, 2.422, 7.692], [0.982, 1.576, 8.535], [4.654, 4.606, 8.105], [3.968, 7.931, 4.89], [10.086, 10.077, 2.288], [2.533, 7.514, 9.42]], "Si": [[7.712, 7.27, 2.609], [2.114, 8.229, 8.047], [6.277, 10.267, 4.372], [7.298, 2.571, 7.108], [2.189, 1.11, 7.512], [9.756, 3.522, 5.664], [2.434, 7.469, 5.33], [6.719, 9.712, 7.334], [1.221, 10.138, 4.784], [9.669, 7.036, 0.358], [5.239, 2.37, 4.968], [2.778, 7.599, 0.693], [0.766, 5.291, 3.678], [7.967, 8.012, 5.037], [2.749, 4.796, 1.184], [9.135, 7.869, 7.981], [6.406, 3.097, 1.86], [0.389, 9.156, 1.1], [2.434, 0.964, 2.68], [3.232, 3.901, 8.417], [3.977, 2.713, 0.766], [9.013, 2.57, 0.419], [8.009, 4.756, 1.012], [5.878, 4.696, 7.028], [5.274, 6.088, 1.89], [1.176, 4.936, 6.551], [5.902, 1.011, 9.667], [8.849, 4.907, 8.396], [2.194, 2.477, 5.02], [5.607, 9.118, 1.499], [0.555, 3.208, 2.477], [4.432, 4.04, 3.547], [4.594, 7.617, 6.462], [3.21, 10.289, 0.202], [0.505, 1.189, 10.038], [8.18, 9.808, 9.908]]}}, "run_times": ["melt and quench on the learned potential PET-MAD-S 1.6 (with VASP's single points, to correct its pressure), 6 runs (97 to 99 atoms): 3,189 to 4,497 s each on 4 vCPUs (Intel Xeon).", "r²SCAN+rVV10 relaxation in VASP, 6 runs (97 to 99 atoms): 163 to 507 s each on 16 vCPUs (AMD EPYC, Intel Xeon).", "r²SCAN response to a field in VASP, 4 runs (97 to 99 atoms): 608 to 880 s each on 16 vCPUs (AMD EPYC).", "r²SCAN+rVV10 force constants in VASP, 4 runs (97 to 99 atoms): 382 to 619 s each on 16 vCPUs (AMD EPYC, Intel Xeon).", "r²SCAN+rVV10 elastic constants in VASP, 6 runs (97 to 99 atoms): 424 to 892 s each on 16 vCPUs (AMD EPYC, Intel Xeon).", "HSE06 levels in VASP, 4 runs (97 to 99 atoms): 65 to 130 s each on 16 vCPUs (AMD EPYC, Intel Xeon).", "r²SCAN optical spectrum in VASP, 4 runs (97 to 99 atoms): 202 to 447 s each on 16 vCPUs (AMD EPYC, Intel Xeon)."]}